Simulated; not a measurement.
{"formula": "Na3Ca3AlSb4", "space_group": "P6_3mc", "property": "electronic permittivity and Born charges", "method": {"name": "HSE06 perturbation theory, with the ions held, on the structure from r²SCAN+rVV10", "program": "dft", "known_error": "In our tests of HSE06 on 19 crystals without moments, the electronic permittivity was typically 2% from the measured one, and at worst 35% too low."}, "notes": ["The indices and the reflectance, at normal incidence, hold well below the gap and above the vibrations, and the polarisability is by Clausius and Mossotti's relation. A single permittivity is a mean over directions, and the single index and the reflectance follow from the mean electronic permittivity. The principal indices are listed lowest first, and the birefringence is their spread.", "Tensors have x along a and y in the plane of a and b, and a Born tensor is that of the atom at its site's listed position, with a row for each direction of the field. An element's sites are numbered in the structure's order.", "The structure's stability wasn't tested in HSE06.", "The values leave out spin–orbit coupling.", "The remaining notes are on the crystal's structure and ground state.", "Without spin–orbit coupling, a narrow gap in r²SCAN+rVV10 of a compound of Sb, Te, Hg or Tl can be too wide as well as too narrow."], "caution": "Some of these results are doubtful; see the notes after them.", "structure": {"cell": {"a": 9.974, "c": 7.578}, "sites": [["Na", "6c", 0.1409, 0.8591, 0], ["Ca", "6c", 0.4791, 0.5209, 0.3227], ["Al", "2b", "1/3", "2/3", 0.6973], ["Sb", "2b", "1/3", "2/3", 0.0556], ["Sb", "6c", 0.1874, 0.8126, 0.5913]], "relaxed_in": "r²SCAN+rVV10", "starting_structure": "a measured one from the Crystallography Open Database"}, "values": {"electronic_permittivity": 7.78, "refractive_index": 2.79, "principal_refractive_indices": [2.745, 2.745, 2.878], "birefringence": 0.133, "reflectance_below_the_gap": 0.223, "electronic_polarisability_Å3_per_formula_unit": 54.0, "electronic_permittivity_tensor": [[7.53, 0, 0], [0, 7.53, 0], [0, 0, 8.28]], "born_charges_e": [{"site": "Na", "mean": 1.12, "tensor": [[1.04, 0.24, -0.09], [0.24, 1.33, 0.05], [-0.18, 0.11, 1.01]]}, {"site": "Ca", "mean": 2.12, "tensor": [[2.48, -0.82, -0.65], [-0.82, 1.53, 0.37], [-0.18, 0.1, 2.34]]}, {"site": "Al", "mean": 1.51, "tensor": [[1.31, 0, 0], [0, 1.31, 0], [0, 0, 1.91]]}, {"site": "Sb1", "mean": -3.04, "tensor": [[-2.7, 0, 0], [0, -2.7, 0], [0, 0, -3.72]]}, {"site": "Sb2", "mean": -2.73, "tensor": [[-2.57, -0.27, -0.27], [-0.27, -2.88, 0.15], [-0.15, 0.09, -2.74]]}]}, "ground_state": {"method": "r²SCAN+rVV10", "program": "dft", "energy_above_hull_meV_per_atom": 0, "magnetic_order": "none"}, "notes_on_the_results": {"notes": ["Those differ slightly, which adds to the error of any difference between the runs, and can by itself fail a check.", "The field's k-mesh was a little too coarse. So HSE06's response is corrected by two thirds of the change that r²SCAN shows from that mesh to a converged one, since HSE06's electronic permittivity changed by about that share in our tests. Uncorrected, the mean electronic permittivity is 7.68.", "Where the gap without exact exchange is narrow or closed, as it is here, HSE06's electronic permittivity can be far off."]}, "run_times": {"this_property": ["HSE06 single point (22 atoms, 3×3×3 k-mesh): 98 s on 16 vCPUs (Intel Xeon).", "HSE06 DFPT permittivity and Born charges with their ground state (22 atoms, 3×3×3 k-mesh): 29 min on 32 vCPUs (AMD EPYC).", "r²SCAN DFPT permittivity and Born charges with their ground state (22 atoms, 3×3×3 k-mesh): 3.0 min on 16 vCPUs (Intel Xeon).", "r²SCAN DFPT permittivity and Born charges with their ground state (22 atoms, 80 k-points, 252-point k-mesh for the density and further k-points of its own for the field's response): 2.2 min on 16 vCPUs (AMD EPYC).", "Together these used 17 vCPU-hours."]}}